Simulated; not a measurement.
{"formula": "SrSi7P10", "space_group": "P1", "property": "lattice thermal conductivity", "of": {"temperature_K": 300}, "method": {"name": "the phonons' Boltzmann equation with three-phonon, four-phonon and isotope scattering, and wave-like tunnelling between branches, on forces from r²SCAN", "program": "The DFT code, phono3py 4.13 and FourPhonon 1.3, with our own scripts for the force constants", "known_error": "In our test of r²SCAN near 300 K on 44 crystals that are bonded in three dimensions, it lay typically 13% above single crystals' measured values and 50% above polycrystals', and one in ten was off by a factor of 2."}, "notes": ["The crystal is taken as perfectly ordered, and any mixing of its elements on one kind of site, as in a solid solution, would usually lower the conductivity, and greatly if their masses differ widely.", "The conductivity is a mean over directions, for the perfect lattice as it is at 0 K, whether or not that survives to this temperature.", "The force constants were fitted to the forces in 296 randomly displaced supercells, with Born charges found by perturbation theory with r²SCAN.", "The strongest bonds set the cubic forces' share, which says little of a loosely held atom.", "The carriers' medians are weighted by the heat that each mode carries, and that of the free path needn't be the product of the other two. These medians follow whichever modes still carry the heat, so more scattering can raise them.", "Branches are counted from the lowest at each wavevector.", "The phonons' mesh has 441 wavevectors, and a listed mode's share of the heat is that of all its equivalent wavevectors together. The modes nearest Γ also stand for the longer waves that the mesh misses, so their shares, and those of the lowest frequencies, depend on the mesh. The four-phonon rates are sampled at random, so the lifetime and share of a mode that is scattered mostly that way can be far off.", "Tunnelling between branches is in the conductivity, and is left out of the shares of the heat and of the medians.", "The grains' walls are taken to scatter every phonon. The values by axis within one grain have the bulk crystal's tunnelling.", "Wavevectors q are in the reciprocal axes of the conventional cell."], "values": {"conductivity_W_per_m_K": 1.8, "conductivity_by_axis_W_per_m_K": {"a": 1.9, "b": 1.7, "c": 1.7}, "principal_conductivities_W_per_m_K": [1.6, 1.8, 2.1], "isotopically_pure_conductivity_W_per_m_K": 1.8, "conductivity_in_100_nm_grains_W_per_m_K": 1.5, "conductivity_by_axis_within_one_100_nm_grain_W_per_m_K": {"a": 1.7, "b": 1.4, "c": 1.3}, "frequency_below_which_heat_is_carried_in_100_nm_grains_cm-1": {"50%": 123, "90%": 307}, "percent_of_heat_by_the_lowest_three_branches_in_100_nm_grains": 27, "lattice_thermal_diffusivity_mm2_per_s": 1.1, "isochoric_heat_capacity_MJ_per_m3_K": 1.67, "heat_carriers": {"median_free_path_nm": 6.3, "median_speed_km_per_s": 2.0, "median_lifetime_ps": 4.4, "percent_of_heat_capacity_that_carries_half_the_heat": 2.8}, "frequency_below_which_heat_is_carried_cm-1": {"50%": 86, "90%": 242}, "percent_of_heat_by_frequency_cm-1": {"0 to 50": 38, "50 to 100": 17, "100 to 150": 10, "150 to 200": 12, "200 to 250": 13, "250 to 300": 1, "300 to 350": 4, "over 350": 4}, "percent_of_heat_by_branch": {"1": 16, "2": 16, "3": 8, "4": 6, "5": 6, "6": 5, "7 to 54": 44}, "modes_that_carry_the_most_heat": [{"branch": 2, "at": "q = (0, 0, 1/7)", "equivalent_wavevectors": 2, "frequency_cm-1": 25, "speed_km_per_s": 3.9, "lifetime_ps": 41, "percent_of_heat": 3.5}, {"branch": 1, "at": "q = (1/9, −1/7, 0)", "equivalent_wavevectors": 2, "frequency_cm-1": 24, "speed_km_per_s": 3.9, "lifetime_ps": 36, "percent_of_heat": 3.2}, {"branch": 3, "at": "q = (0, 1/7, 0)", "equivalent_wavevectors": 2, "frequency_cm-1": 40, "speed_km_per_s": 5.6, "lifetime_ps": 14, "percent_of_heat": 2.4}, {"branch": 3, "at": "q = (0, 0, 1/7)", "equivalent_wavevectors": 2, "frequency_cm-1": 39, "speed_km_per_s": 5.8, "lifetime_ps": 12, "percent_of_heat": 2.3}, {"branch": 1, "at": "q = (1/9, 0, 0)", "equivalent_wavevectors": 2, "frequency_cm-1": 22, "speed_km_per_s": 4.1, "lifetime_ps": 23, "percent_of_heat": 2.2}, {"branch": 2, "at": "q = (0, 1/7, 0)", "equivalent_wavevectors": 2, "frequency_cm-1": 25, "speed_km_per_s": 3.5, "lifetime_ps": 30, "percent_of_heat": 2.1}, {"branch": 1, "at": "q = (1/9, 0, −1/7)", "equivalent_wavevectors": 2, "frequency_cm-1": 27, "speed_km_per_s": 4.0, "lifetime_ps": 22, "percent_of_heat": 2.0}, {"branch": 2, "at": "q = (1/9, 0, −1/7)", "equivalent_wavevectors": 2, "frequency_cm-1": 29, "speed_km_per_s": 3.8, "lifetime_ps": 24, "percent_of_heat": 1.9}], "heat_capacity_weighted_anharmonic_linewidth_percent_of_frequency": 1.7, "cubic_forces_at_classical_thermal_displacements_percent_of_harmonic": 15, "four_phonon_percent_of_heat_carrying_phonons_scattering": 15, "tunnelling_percent_of_conductivity": 12}, "structure": {"cell": {"a": 6.185, "b": 8.095, "c": 8.193, "alpha": 106.77, "beta": 99.14, "gamma": 105.19}, "sites": [["Sr", "1a", -0.0001, 0.0031, 0.0009], ["Si", "1a", 0.0431, 0.8233, 0.4481], ["Si", "1a", 0.2342, 0.5837, 0.0865], ["Si", "1a", 0.4197, 0.2963, 0.7406], ["Si", "1a", 0.4875, 0.6384, 0.5226], ["Si", "1a", 0.5702, 0.0096, 0.363], ["Si", "1a", 0.6662, 0.3803, 0.1713], ["Si", "1a", 0.9501, 0.4617, 0.6196], ["P", "1a", 0.1027, 0.3513, 0.8182], ["P", "1a", 0.2136, 0.7252, 0.6468], ["P", "1a", 0.28, 0.092, 0.4569], ["P", "1a", 0.3508, 0.4269, 0.2509], ["P", "1a", 0.443, 0.8462, 0.081], ["P", "1a", 0.5452, 0.1608, 0.9139], ["P", "1a", 0.6722, 0.5546, 0.7285], ["P", "1a", 0.7579, 0.9046, 0.5586], ["P", "1a", 0.8392, 0.2518, 0.3473], ["P", "1a", 0.9161, 0.6389, 0.1644]], "relaxed_in": "r²SCAN", "starting_structure": "a calculated one from the Open Quantum Materials Database"}, "ground_state": {"method": "r²SCAN", "program": "dft", "energy_above_hull_meV_per_atom": 0, "magnetic_order": "none"}, "notes_on_the_results": {"notes": ["The direction of the lowest principal value lies 40° from the normal to a and b.", "The conductivity would be 21% higher without four-phonon scattering, and unchanged in the relaxation-time approximation.", "Our own correction for the longest sound waves, which phono3py's mesh samples poorly, gives 11% of the conductivity.", "Tunnelling isn't calculated again for the mean values without four-phonon scattering, with one isotope of each element and in grains, but is held at 0.22 W/(m K).", "By the fitted force constants, the lowest optical mode at Γ is 50 cm⁻¹, with 83% of its kinetic energy on Sr; and the lowest mode of the waves that double the cell, at q = (0, 0, 1/2), is 42 cm⁻¹, moving the atoms mostly along a, with 73% of its kinetic energy on Sr and 17% on P.", "A separate calculation of its harmonic spectrum, by frozen waves, found no imaginary mode at its own wavevectors.", "The remaining notes are on the crystal's structure and ground state.", "At its size, the gap in r²SCAN is typically 20 to 40% too narrow, by our tests, and can be under half the real one."]}, "run_times": {"this_property": ["Drawing of randomly displaced supercells: 5 s on 4 vCPUs (Intel Xeon).", "r²SCAN single point, 282 runs: from 7 s (72 atoms, 4 k-points) to 34 s (90 atoms, 4 k-points) on 16 vCPUs (AMD EPYC), summing to 65 min.", "r²SCAN single point, 18 runs (54 atoms, 4 k-points): 15 to 19 s each on 4 vCPUs (AMD EPYC), summing to 5.2 min.", "r²SCAN DFPT permittivity and Born charges with their ground state (18 atoms, 80 k-points, further k-points of its own for the field's response): 1.7 min on 16 vCPUs (AMD EPYC).", "phono3py and FourPhonon, phonon Boltzmann transport with three-phonon scattering and randomly sampled four-phonon processes, after a fit of force constants to given forces (18 atoms, 441 three-phonon q-points): 39 min on 32 vCPUs (Intel Xeon).", "Together these used 39 vCPU-hours."]}}